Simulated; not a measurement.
{"series": "Ru(dmbd)(CO)3* → Ru(dmbd)(CO)2* + CO* (dmbd is 2,3-dimethylbutadiene, C6H10), on the clean faces of conductors", "what_changes": "the face", "about": "These values are gathered from the members' own records, and the series may have further members that aren't given here. A pair of members is compared in the methods that have both. The methods disagree on it if two put it in opposite orders, each by more than any stated margin, and it's otherwise too close to tell if one is within that margin. Signs are counted likewise. A percentage is null where the mean size is within the margin. Agreement between methods doesn't show that they're right.", "quantities": [{"quantity": "the reaction's energy, in eV", "methods_and_checks": ["Plane-wave PAW DFT. rev-vdW-DF2 made the structures and vibrations, from starts that learned potentials proposed, and r²SCAN+rVV10, optB88-vdW and RPBE are single points on those structures. optB88-vdW is close kin to rev-vdW-DF2, so their agreement shows little, and RPBE has no dispersion, so it binds large fragments too weakly. A star marks what is adsorbed. Each fragment is alone in its cell on a clean face, where a film that grows is crowded and rough. Energies are electronic, with no zero-point energy unless they say so. Against 9 binding energies of H, O and small molecules on Ru, Rh and Ir, derived from measurements, the mean absolute error was 0.33 eV (29% of the mean size) in rev-vdW-DF2, 0.49 (43%) in r²SCAN+rVV10, 0.33 (29%) in optB88-vdW and 0.29 (25%) in RPBE. In rev-vdW-DF2, all of them were too strong. RPBE's error is mostly that of NH₃ and two alkanes, which it binds too weakly or not at all. In rev-vdW-DF2, 7 differences between them of over 0.2 eV (0.61 on average) were 25% off, and 100% had the right sign. So rev-vdW-DF2 missed our pass mark (0.2 eV and 25%, with differences under 50% off and 85% right in sign). Trends between faces are barely tested. No measured case had a halogen, a precursor or a large ligand, or was on Mo or a compound. In all 26 whole reactions that were checked against tabulated enthalpies (of metal halides, carbonyls and RuO₄), all four methods put the way from the gaseous precursor to the film too far uphill, by a mean 1.6 to 1.9 eV a molecule (47% to 57% of the mean size). Their spread doesn't show this error, and how it's shared among the steps is unknown."], "members": [{"member": "CsCl-type RuSi(110)", "note": "Ru(dmbd)(CO)3* is taken as it lands from the gas, with no full bond from its Ru to the slab. A form with one may be much lower, and may be the one in which it lands on another face.", "rev-vdW-DF2": -2.07, "r²SCAN+rVV10": -2.14, "optB88-vdW": -1.94, "RPBE": -1.48}, {"member": "Ru(0001)", "note": "Ru(dmbd)(CO)3* has a ligand that touches its Ru only by another atom than the usual C, which is 2.70 Å away.", "rev-vdW-DF2": -0.43, "r²SCAN+rVV10": -0.44, "optB88-vdW": -0.41, "RPBE": -0.95}, {"member": "Ru(10-11)", "rev-vdW-DF2": -0.62, "r²SCAN+rVV10": -0.6, "optB88-vdW": -0.59, "RPBE": -0.86}, {"member": "Ru(10-15)", "note": "Ru(dmbd)(CO)2* is 0.18 eV higher in rev-vdW-DF2 in the lowest pose found with no bond past the usual limit.", "rev-vdW-DF2": -1.1, "r²SCAN+rVV10": -1.21, "optB88-vdW": -1.04, "RPBE": -1.01}, {"member": "RuAl(100)", "note": "Ru(dmbd)(CO)3* is taken as it lands from the gas, with no full bond from its Ru to the slab. A form with one may be much lower, and may be the one in which it lands on another face.", "rev-vdW-DF2": -0.95, "r²SCAN+rVV10": -0.92, "optB88-vdW": -0.87, "RPBE": -1.02}, {"member": "RuAl(110)", "rev-vdW-DF2": -1.34, "r²SCAN+rVV10": -1.4, "optB88-vdW": -1.31, "RPBE": -1.65}], "agreement": {"margin": 0.05, "all methods but RPBE": {"on_each_member's_sign": {"agree": 6, "disagree": 0}, "on_each_pair's_order": {"agree": 15, "disagree": 0}}, "all methods": {"on_each_member's_sign": {"agree": 6, "disagree": 0}, "on_each_pair's_order": {"agree": 12, "disagree": 2, "too_close_to_tell": 1}}, "r²SCAN+rVV10 against rev-vdW-DF2": {"on_each_member's_sign": {"agree": 6, "disagree": 0}, "on_each_pair's_order": {"agree": 15, "disagree": 0}, "mean_difference": -0.0333, "mean_absolute_difference_as_percent_of_the_mean_size": 4.6, "mean_absolute_difference_in_changes_between_members_as_percent_of_their_mean_size": 9.7}, "optB88-vdW against rev-vdW-DF2": {"on_each_member's_sign": {"agree": 6, "disagree": 0}, "on_each_pair's_order": {"agree": 15, "disagree": 0}, "mean_difference": 0.0583, "mean_absolute_difference_as_percent_of_the_mean_size": 5.4, "mean_absolute_difference_in_changes_between_members_as_percent_of_their_mean_size": 6.9}, "RPBE against rev-vdW-DF2": {"on_each_member's_sign": {"agree": 6, "disagree": 0}, "on_each_pair's_order": {"agree": 12, "disagree": 2, "too_close_to_tell": 1}, "mean_difference": -0.0767, "mean_absolute_difference_as_percent_of_the_mean_size": 28.0, "mean_absolute_difference_in_changes_between_members_as_percent_of_their_mean_size": 65.8}}}, {"quantity": "the barrier, as the rise from the reactants to the highest of them, the top and the products, in eV", "methods_and_checks": ["Plane-wave PAW DFT. rev-vdW-DF2 made the structures and vibrations, from starts that learned potentials proposed, and r²SCAN+rVV10, optB88-vdW and RPBE are single points on those structures. optB88-vdW is close kin to rev-vdW-DF2, so their agreement shows little, and RPBE has no dispersion, so it binds large fragments too weakly. A star marks what is adsorbed. Each fragment is alone in its cell on a clean face, where a film that grows is crowded and rough. Energies are electronic, with no zero-point energy unless they say so. Against 15 barriers of small molecules on Ru, Rh, Ir and NiAl, derived from measurements (three are those of functionals that match molecular beams, one of them RPBE), the mean absolute error was 0.41 eV (46% of the mean size) in rev-vdW-DF2, 0.50 (55%) in r²SCAN+rVV10, 0.35 (39%) in optB88-vdW and 0.16 (18%) in RPBE. On average rev-vdW-DF2 put the 7 from the gas 0.56 eV (77%) too low, the 5 splittings on the surface 0.29 eV (31%) too low and the 3 recombinations 0.28 eV (22%) too high. In rev-vdW-DF2, 29 differences between them of over 0.2 eV (0.87 on average) were 58% off, and 86% had the right sign. So rev-vdW-DF2 missed our pass mark (0.2 eV and 25%, with differences under 50% off and 85% right in sign). RPBE met it. Trends between faces are barely tested. No measured case had a halogen, a precursor or a large ligand, or was on Mo or a silicide. In all 26 whole reactions that were checked against tabulated enthalpies (of metal halides, carbonyls and RuO₄), all four methods put the way from the gaseous precursor to the film too far uphill, by a mean 1.6 to 1.9 eV a molecule (47% to 57% of the mean size). Their spread doesn't show this error, and how it's shared among the steps is unknown."], "members": [{"member": "CsCl-type RuSi(110)", "note": "On the lowest proposed path DFT couldn't converge this step's saddle, so the barrier is only an estimate, which may be too high or too low. Ru(dmbd)(CO)3* is taken as it lands from the gas, with no full bond from its Ru to the slab. A form with one may be much lower, and may be the one in which it lands on another face. ", "rev-vdW-DF2": 0.0, "r²SCAN+rVV10": 0.0, "optB88-vdW": 0.0, "RPBE": 0.19}, {"member": "Ru(0001)", "note": "Ru(dmbd)(CO)3* has a ligand that touches its Ru only by another atom than the usual C, which is 2.70 Å away.", "rev-vdW-DF2": 0.2, "r²SCAN+rVV10": 0.17, "optB88-vdW": 0.27, "RPBE": 0.0}, {"member": "Ru(10-11)", "note": "On PET-MAD the molecule broke as it landed in 15 of 112 tries, so it probably also has a faster way to split than this one.", "rev-vdW-DF2": 0.03, "r²SCAN+rVV10": 0.03, "optB88-vdW": 0.01, "RPBE": 0.0}, {"member": "Ru(10-15)", "note": "Ru(dmbd)(CO)2* is 0.18 eV higher in rev-vdW-DF2 in the lowest pose found with no bond past the usual limit. On PET-MAD the molecule broke as it landed in 18 of 112 tries, so it probably also has a faster way to split than this one.", "rev-vdW-DF2": 0.03, "r²SCAN+rVV10": 0.0, "optB88-vdW": 0.09, "RPBE": 0.25}, {"member": "RuAl(100)", "note": "Ru(dmbd)(CO)3* is taken as it lands from the gas, with no full bond from its Ru to the slab. A form with one may be much lower, and may be the one in which it lands on another face. ", "rev-vdW-DF2": 0.83, "r²SCAN+rVV10": 0.89, "optB88-vdW": 0.89, "RPBE": 0.96}, {"member": "RuAl(110)", "rev-vdW-DF2": 0.06, "r²SCAN+rVV10": 0.08, "optB88-vdW": 0.05, "RPBE": 0.0}], "agreement": {"margin": 0.05, "all methods but RPBE": {"on_each_member's_sign": {"agree": 2, "disagree": 0, "too_close_to_tell": 4}, "on_each_pair's_order": {"agree": 9, "disagree": 0, "too_close_to_tell": 6}}, "all methods": {"on_each_member's_sign": {"agree": 1, "disagree": 0, "too_close_to_tell": 5}, "on_each_pair's_order": {"agree": 5, "disagree": 4, "too_close_to_tell": 6}}, "r²SCAN+rVV10 against rev-vdW-DF2": {"on_each_member's_sign": {"agree": 3, "disagree": 0, "too_close_to_tell": 3}, "on_each_pair's_order": {"agree": 10, "disagree": 0, "too_close_to_tell": 5}, "mean_difference": 0.00333, "mean_absolute_difference_as_percent_of_the_mean_size": 12.2, "mean_absolute_difference_in_changes_between_members_as_percent_of_their_mean_size": 12.8}, "optB88-vdW against rev-vdW-DF2": {"on_each_member's_sign": {"agree": 2, "disagree": 0, "too_close_to_tell": 4}, "on_each_pair's_order": {"agree": 9, "disagree": 0, "too_close_to_tell": 6}, "mean_difference": 0.0267, "mean_absolute_difference_as_percent_of_the_mean_size": 19.1, "mean_absolute_difference_in_changes_between_members_as_percent_of_their_mean_size": 15.4}, "RPBE against rev-vdW-DF2": {"on_each_member's_sign": {"agree": 1, "disagree": 0, "too_close_to_tell": 5}, "on_each_pair's_order": {"agree": 5, "disagree": 3, "too_close_to_tell": 7}, "mean_difference": 0.0417, "mean_absolute_difference_as_percent_of_the_mean_size": 72.2, "mean_absolute_difference_in_changes_between_members_as_percent_of_their_mean_size": 64.2}}}]}